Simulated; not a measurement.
{"title": "PF₃ breaking its P–F bond, on bare Si(100), with buckled dimers (p(2×2))", "sort": "an etchant's dissociation", "process": "chemical etching, by neutral molecules or atoms in a vacuum, with no ions, light or solvent", "equation": "the surface + PF₃(g) → F (on 1 Si) + PF₂ (on 1 Si)", "notation": "A star marks an atom that is bound to the rest of the solid, a dot a dangling bond, and (g) one molecule or atom in the gas.", "surface": "bare Si(100), with buckled dimers (p(2×2)).", "molecules": ["PF₃, phosphorus trifluoride"], "series": [{"series": "A molecule breaks one of its bonds on a bare surface (the surface: bare Si(100), with buckled dimers (p(2×2)))", "what_changes": "the etchant", "here": "PF₃"}, {"series": "A molecule breaks one of its bonds on a bare surface (the etchant: PF₃)", "what_changes": "the surface and its site", "here": "bare Si(100), with buckled dimers (p(2×2))"}], "method": {"slab": "The slab was cut from the bulk crystal, with 7 atomic layers and an H-capped back. The lowest 2 layers and their H are held. For this record DFT relaxed all but the 32 held atoms of the slab's 72 (Si₅₆H₁₆), in a periodic cell of 10.87 by 10.87 Å at 90° (1.18 nm²) that is 25 Å high. The cell's sides and the held atoms' places were set beforehand, with our DFT code, another plane-wave PAW code.", "dft": "Plane-wave PAW DFT in VASP 6.6.1, with a cutoff of 500 eV, a 2×2 mesh of k-points shifted from Γ by 0.5 and 0.5 of a step, Gaussian smearing of 0.01 eV and a dipole correction. Each gas is one molecule in a box, at the same cutoff. The PAW datasets are VASP's F_GW_new, H_GW, P_h and Si, whose projectors are applied in real space on slabs. Structures were converged on r²SCAN+rVV10's own forces, to 0.03 eV/Å unless a doubt says otherwise, by our optimiser, in which a learned potential only chooses the next point. Each energy is then a single point from a fresh start, with its total moment held at a whole number. Where a closed shell on a slab had orbitals that polarise easily, or a narrow gap, a start with opposed moments was tried too, and a triplet if that won, if the gap was narrow or, in r²SCAN+rVV10, if one atom had filled and empty levels close together. A molecule with a small gap was tried at other total moments. Other methods began from r²SCAN+rVV10's moments, and on a slab kept an open shell's total. The lowest state is given, and that search can miss a lower one. The values in HSE06-D3(BJ), rev-vdW-DF2 and RPBE are such single points on r²SCAN+rVV10's structures, and not those methods' own minima or saddles. RPBE has no dispersion term, so can put a state that dispersion binds, as it does a large adsorbed molecule, far too high. Short launches in RPBE start each run, seed its spins, and print the charges of r²SCAN+rVV10's orbitals, which they then hold still. Their energies and forces, of which VASP can warn, aren't used. HSE06's exact exchange is on VASP's coarser grid (PRECFOCK = Fast), which by an estimate puts about 1% of such cases off by 0.02 to 0.05 eV, or over 10% of a small value.", "search": "Paths were searched with the potential PET-MAD (PET-MAD-S 1.6, learned from r²SCAN without spin), with D3(BJ) added. From 8 choices of reacting atoms it relaxed 144 poses with the bonds half made, tried to climb from 22 of them to saddles, and drove the bonds from 10 other starts, and found 12 paths, repeats included. The choices were of these sorts: with only F drawn to Si; with F drawn to Si and P to Si. 5 of the lowest paths were then tried in DFT. The record gives one that runs downhill from the gas if there is one, and otherwise the lowest, preferring those without side reactions. Each saddle has a negative curvature in DFT, and was followed down on both sides. A lower path, or another reaction altogether, may exist. Any barrier between the gas and the path's start wasn't searched for in DFT. Beside those counts, a second search from 40 new starts, with another learned potential, offered DFT no further path. The lowest product was sought from poses of the whole gas, and then by 217 relaxations in another learned potential, with the fragments set down at random sites or as in like cases' products. DFT relaxed 4 of the forms that those searches gave. The times that are listed leave out those searches' runs on the potentials.", "zero_point_terms": "They are harmonic, from the vibrations of 8 atoms at and around the reacting bonds, with all the others held. DFT's are from central differences of 0.03 Å, which soften the turning of an X–H, so that a free H₂'s or HF's reads up to about 200i cm⁻¹. "}, "known_errors": ["This sort of step hasn't been checked against measurements. Where 17 saddles from the same search were set against experiments, mostly for small molecules on silicon and metals, r²SCAN+rVV10's energy from the gas was off by 0.38 eV on average (70% of their mean size), and too low in 16. These checks, and any counts of repeated searches, are from calculations in our DFT code, another code. The quickest 26 of 28 steps that were searched afresh in both codes had the same sort of outcome, though in one a search found only a part of the path. Their r²SCAN+rVV10 barriers and other energies differed by a mean 0.018 eV (under 2%), and by at most 0.05 eV but for two reaction energies (0.13 and 0.28 eV), whose searches probably found different products. The other 2 weren't compared.", "In a random 44 steps with a whole barrier, a harder search from another seed moved that by a mean 0.04 eV (3%), and lowered no highest saddle by over 0.05 eV, but in two it found only a barrier 0.3 or 0.5 eV (5 or 48%) higher. Of eight with a partial or stray path, it lowered one by 1.05 eV (75% of those barriers' mean). Of 11 with no barrier, it gave a saddle in one. ", "Energies are electronic ones, extrapolated to no smearing, with no zero-point, thermal or entropy terms and no spin–orbit coupling. They hold for this slab and coverage, and the slab's size wasn't varied for this case.", "The usual search tries only some starts, at nearby pairs of sites, so for a dissociation it can miss a much easier route, such as an attack from another side or by a farther atom."], "doubts": ["The p(2×2) buckling stands in for the real face's closely related c(4×2).", "Some of these results are doubtful; see the notes after them."], "reacting_bonds": {"mechanism_searched": "One P–F bond parts. The halves were drawn towards open atoms of the surface, but are free to end anywhere, or to part further.", "site_and_mechanism": "with only F drawn to Si", "bonds_to_break": ["F74–P73"], "pairs_that_the_search_drew_together": ["Si49–F74"]}, "outcome": "One saddle was found on the path. The lowest product found with no other bond of the gas parted is F (on 1 Si) + PF₂ (on 3 Si).", "values": [{"quantity": "barrier", "definition": "The energy of the saddle less that of the adsorbed complex. The path itself starts 0.63 eV above the latter, and no barrier between those two was calculated.", "eV": {"r²SCAN+rVV10": 0.66, "HSE06-D3(BJ)": 0.7, "rev-vdW-DF2": 0.41, "RPBE": 0.59}, "agreement": "The slab's 3 methods with dispersion span 0.29 eV, or 44% of r²SCAN+rVV10's value.", "zero_point_term_to_add_eV": {"r²SCAN+rVV10": -0.05}}, {"quantity": "saddle's energy from the gas", "definition": "The energy of the saddle less that of the reactants apart. It's negative where the saddle lies below the gas's level.", "eV": {"r²SCAN+rVV10": -0.32, "HSE06-D3(BJ)": -0.29, "rev-vdW-DF2": -0.31, "RPBE": 0.35}, "agreement": "The slab's 3 methods with dispersion agree on the sign, and span 0.03 eV, or 9% of r²SCAN+rVV10's value. RPBE, without dispersion, has the opposite sign to r²SCAN+rVV10.", "zero_point_term_to_add_eV": {"r²SCAN+rVV10": 0.01}}, {"quantity": "reverse barrier", "definition": "The energy of the saddle less that of the path's end.", "eV": {"r²SCAN+rVV10": 1.47, "HSE06-D3(BJ)": 1.42, "rev-vdW-DF2": 1.34, "RPBE": 1.61}, "agreement": "The slab's 3 methods with dispersion span 0.13 eV, or 9% of r²SCAN+rVV10's value.", "zero_point_term_to_add_eV": {"r²SCAN+rVV10": -0.01}}, {"quantity": "adsorption energy", "definition": "The energy of the adsorbed complex less that of the reactants apart. It's negative where the gas binds, before it reacts. Only places near the reacting sites were searched.", "eV": {"r²SCAN+rVV10": -0.98, "HSE06-D3(BJ)": -0.99, "rev-vdW-DF2": -0.72, "RPBE": -0.25}, "agreement": "The slab's 3 methods with dispersion agree on the sign, and span 0.27 eV, or 28% of r²SCAN+rVV10's value. RPBE, without dispersion, has the same sign as r²SCAN+rVV10.", "zero_point_term_to_add_eV": {"r²SCAN+rVV10": 0.06}}, {"quantity": "reaction energy", "definition": "The energy of the path's end less that of the reactants apart. It's negative where the step releases energy. The product is the minimum in which this path ends, and may not be the lowest.", "eV": {"r²SCAN+rVV10": -1.79, "HSE06-D3(BJ)": -1.71, "rev-vdW-DF2": -1.65, "RPBE": -1.27}, "agreement": "The slab's 3 methods with dispersion agree on the sign, and span 0.14 eV, or 8% of r²SCAN+rVV10's value. RPBE, without dispersion, has the same sign as r²SCAN+rVV10.", "zero_point_term_to_add_eV": {"r²SCAN+rVV10": 0.02}}, {"quantity": "reaction energy to the lowest product found", "definition": "The energy of the same bond's splitting, to the lowest product of a separate search over sites and conformers, which a learned potential proposed and DFT relaxed. No path to that product was calculated. This case's series take this value. In it P73 is bonded to F75, F76, Si52, Si51 and Si43; F74 is bonded to Si49.", "eV": {"r²SCAN+rVV10": -2.26, "HSE06-D3(BJ)": -2.15, "rev-vdW-DF2": -2.0, "RPBE": -1.48}, "agreement": "The slab's 3 methods with dispersion agree on the sign, and span 0.26 eV, or 12% of r²SCAN+rVV10's value. RPBE, without dispersion, has the same sign as r²SCAN+rVV10."}], "rate_constants": {"about": "log₁₀ of rates in s⁻¹ over one saddle at one site, by harmonic transition-state theory. Each takes its method's energies, and r²SCAN+rVV10's quantum vibrations of the atoms that the zero-point terms cover, with those under 50 cm⁻¹ raised to that. The spread is that of the methods with dispersion. It isn't the whole error, since tunnelling, other paths, anharmonic motion and the other atoms' entropy are left out. None is given where a barrier is too low for the theory, or from a molecule that the method binds by under 3kT. They haven't been checked against measurements, and aren't rates of growth or etching.", "tables": [{"of": "From the gas over the saddle. It's for a free site and an ideal gas at 1 Torr, and holds while adsorbed molecules mostly desorb again. None is given where they would mostly fill the site.", "rates": [{"celsius": 250, "log10_per_second": {"r²SCAN+rVV10": 4.1, "HSE06-D3(BJ)": 3.8, "rev-vdW-DF2": 4.0, "RPBE": -2.3}, "spread_in_decades": 0.3}, {"celsius": 600, "log10_per_second": {"r²SCAN+rVV10": 3.3, "HSE06-D3(BJ)": 3.1, "rev-vdW-DF2": 3.2, "RPBE": -0.5}, "spread_in_decades": 0.2}]}, {"of": "From the adsorbed complex over the saddle. The molecule can desorb instead, so this doesn't rank gases by how readily they react. ", "rates": [{"celsius": 25, "log10_per_second": {"r²SCAN+rVV10": 2.3, "HSE06-D3(BJ)": 1.7, "rev-vdW-DF2": 6.6, "RPBE": 3.5}, "spread_in_decades": 4.9}, {"celsius": 250, "log10_per_second": {"r²SCAN+rVV10": 7.0, "HSE06-D3(BJ)": 6.6, "rev-vdW-DF2": 9.4, "RPBE": 7.6}, "spread_in_decades": 2.8}, {"celsius": 600, "log10_per_second": {"r²SCAN+rVV10": 9.5, "HSE06-D3(BJ)": 9.3, "rev-vdW-DF2": 10.9, "RPBE": null}, "spread_in_decades": 1.6}]}, {"of": "Backwards from the path's end over the saddle. ", "rates": [{"celsius": 25, "log10_per_second": {"r²SCAN+rVV10": -12.3, "HSE06-D3(BJ)": -11.5, "rev-vdW-DF2": -10.1, "RPBE": -14.7}, "spread_in_decades": 2.2}, {"celsius": 250, "log10_per_second": {"r²SCAN+rVV10": -1.7, "HSE06-D3(BJ)": -1.2, "rev-vdW-DF2": -0.4, "RPBE": -3.0}, "spread_in_decades": 1.3}, {"celsius": 600, "log10_per_second": {"r²SCAN+rVV10": 4.0, "HSE06-D3(BJ)": 4.3, "rev-vdW-DF2": 4.8, "RPBE": 3.2}, "spread_in_decades": 0.8}]}]}, "notes": ["HSE06-D3(BJ)'s values, and any that build on them, are less sure for the path's end, where r²SCAN+rVV10's gap is under 0.3 eV, since exact exchange on so few k-points can open a false gap."], "states": {"about": "All of these are r²SCAN+rVV10's, unless a key names another method. An atom's number is its place in the cell, and a bonded neighbour is any atom within about 1.3 times the sum of the covalent radii, which at a saddle can be a mere contact. Energies count from the surface before the step, with any arriving gas far away. An imaginary wavenumber is from DFT's curvature along a direction that the optimiser's model gave, so its size is roughly a lower limit. A slab's gap and edges are those of the whole thin slab at its k-points, surface states and underside included, so they aren't the material's own. Those points omit Γ, so they can overstate even the slab's gap, and serve only to compare states. Where a molecule has no bound empty level, its LUMO is a state of its box. The dipole is the whole cell's, and is positive where its positive end is on top. Bader's charges are left out where their basins were doubtful, and on a slab with covalent bonds between like atoms, where their signs can mislead. Hirshfeld's are on another scale, and are usually several times smaller. ", "in_order": [{"state": "the surface before the step", "is": "a minimum", "bonded_neighbours_Å": {"Si49": "Si48 2.33, Si41 2.33, Si52 2.34"}, "hirshfeld_charges_e": {"Si49": 0.1}, "gap_eV": {"r²SCAN+rVV10": 0.44, "HSE06-D3(BJ)": 0.8}, "band_edges_from_the_vacuum_eV": {"r²SCAN+rVV10": {"highest_filled": -5.35, "lowest_empty": -4.91}, "HSE06-D3(BJ)": {"highest_filled": -5.51, "lowest_empty": -4.71}}, "dipole_e_Å": -0.23}, {"state": "the arriving gas", "is": "a molecule of PF₃", "lengths_Å": {"F74–P73": 1.57}, "bonded_neighbours_Å": {"P73": "F74 1.57, F75 1.57, F76 1.57", "F74": "P73 1.57"}, "hirshfeld_charges_e": {"P73": 0.42, "F74": -0.14}, "homo_lumo_gap_eV": {"r²SCAN+rVV10": 7.1, "HSE06-D3(BJ)": 8.04}}, {"state": "the adsorbed complex", "is": "a minimum off the path, the lowest that was found with the gas whole, which may lie at another site", "energy_eV": -0.98, "lengths_Å": {"F74–P73": 1.54, "P73–Si53": 2.25, "P73–Si50": 3.45}, "bonded_neighbours_Å": {"Si50": "Si42 2.40, Si41 2.40, Si53 2.42", "Si53": "P73 2.25, Si45 2.37, Si44 2.37, Si50 2.42", "P73": "F75 1.54, F74 1.54, F76 1.54, Si53 2.25", "F74": "P73 1.54"}, "hirshfeld_charges_e": {"Si50": -0.11, "Si53": 0.01, "P73": 0.5, "F74": -0.08}, "gap_eV": {"r²SCAN+rVV10": 0.6, "HSE06-D3(BJ)": 0.96}, "dipole_e_Å": -0.01, "other_bonds_since_the_reactants": "Si53–P73 formed"}, {"state": "the path's start", "is": "a minimum", "energy_eV": -0.35, "lengths_Å": {"F74–P73": 1.6, "Si49–F74": 2.94}}, {"state": "the saddle", "is": "a saddle", "energy_eV": -0.32, "lengths_Å": {"F74–P73": 1.68, "Si49–F74": 2.3}, "bonded_neighbours_Å": {"Si49": "Si41 2.34, Si48 2.34, Si52 2.37", "P73": "F76 1.56, F75 1.57, F74 1.68", "F74": "P73 1.68"}, "hirshfeld_charges_e": {"Si49": 0.11, "P73": 0.4, "F74": -0.12}, "gap_eV": {"r²SCAN+rVV10": 0.51, "HSE06-D3(BJ)": 0.87}, "dipole_e_Å": -0.28}, {"state": "the path's end", "is": "a minimum", "energy_eV": -1.79, "lengths_Å": {"F74–P73": 4.07, "Si49–F74": 1.62}, "bonded_neighbours_Å": {"Si49": "F74 1.62, Si48 2.37, Si41 2.37, Si52 2.45", "P73": "F76 1.60, F75 1.60, Si54 2.33", "F74": "Si49 1.62"}, "hirshfeld_charges_e": {"Si49": 0.16, "P73": 0.29, "F74": -0.21}, "gap_eV": {"r²SCAN+rVV10": 0.24, "HSE06-D3(BJ)": 0.53}, "dipole_e_Å": -0.38, "other_bonds_since_the_reactants": "Si54–P73 formed"}]}, "structures": {"about": "Positions in Å of the reacting groups and the atoms that hold them, with the vacuum along +z. The minima and saddles are r²SCAN+rVV10's. The slab is periodic in its plane, so two bonded atoms may be printed a cell apart.", "the path's start": "Si41 4.23 6.79 13.75; Si48 1.37 3.93 13.74; Si49 3.43 4.73 14.50; Si52 5.00 3.15 15.22; Si54 -0.47 8.62 15.17; P73 1.59 6.78 16.63; F74 2.68 5.74 17.17; F75 2.36 8.07 17.07; F76 0.63 6.65 17.86", "the saddle": "Si41 4.23 6.78 13.73; Si48 1.38 3.93 13.73; Si49 3.39 4.77 14.60; Si52 5.00 3.15 15.26; Si54 -0.46 8.60 15.17; P73 1.45 6.73 16.30; F74 2.61 5.55 16.61; F75 2.25 7.85 17.03; F76 0.54 6.26 17.47", "the path's end": "Si41 4.18 6.71 13.77; Si48 1.44 3.96 13.76; Si49 3.27 4.88 14.95; Si52 4.99 3.17 15.26; Si54 -0.51 8.67 14.89; P73 -0.03 8.24 17.13; F74 2.77 5.37 16.41; F75 0.12 9.76 17.60; F76 -1.53 8.00 17.61"}, "notes_on_the_results": {"doubts": ["The path's start lies 0.63 eV above the adsorbed complex. No path up to it was converged, so a higher saddle may lie there."]}, "run_times": ["search for the step's paths with the learned potential PET-MAD and D3(BJ) (76 atoms): 2,316 s on 16 vCPUs (AMD EPYC).", "starts for a second search with the learned potential PET-MAD and D3(BJ) (76 atoms): 276 s on 8 vCPUs (AMD EPYC).", "searches for saddles and their ends with a learned potential, and not DFT (76 atoms): 116 s on one shared H100.", "r²SCAN+rVV10 relaxation in VASP, with the learned potential PET-MAD choosing the steps, 8 runs (72 to 76 atoms): 309 to 1,559 s each on 32 vCPUs (AMD EPYC, Intel Xeon).", "r²SCAN+rVV10 single point in VASP, after a rough start in RPBE, 11 runs (72 to 76 atoms): 497 to 1,162 s each on 32 vCPUs (AMD EPYC, Intel Xeon).", "r²SCAN+rVV10 relaxation of a molecule in VASP, with the learned potential PET-MAD choosing the steps (4 atoms): 199 s on 8 vCPUs (Intel Xeon).", "r²SCAN+rVV10 single point of a molecule in VASP, after a rough start in RPBE (4 atoms): 167 s on 8 vCPUs (AMD EPYC).", "r²SCAN+rVV10 search for saddles and their ends in VASP, with the learned potential PET-MAD choosing the steps (76 atoms): 9,189 s on 32 vCPUs (AMD EPYC).", "rev-vdW-DF2 single point in VASP, after a rough start in RPBE, 5 runs (72 to 76 atoms): 540 to 1,285 s each on 16 vCPUs (AMD EPYC, Intel Xeon).", "RPBE single point in VASP, after a rough start in RPBE, 5 runs (72 to 76 atoms): 130 to 737 s each on 16 vCPUs (AMD EPYC, Intel Xeon).", "HSE06-D3(BJ) single point in VASP, after a rough start in RPBE, 5 runs (72 to 76 atoms): 468 to 793 s each on 32 vCPUs (AMD EPYC, Intel Xeon).", "rev-vdW-DF2 single point of a molecule in VASP, after a rough start in RPBE (4 atoms): 34 s on 8 vCPUs (AMD EPYC).", "RPBE single point of a molecule in VASP, after a rough start in RPBE (4 atoms): 20 s on 8 vCPUs (AMD EPYC).", "HSE06-D3(BJ) single point of a molecule in VASP, after a rough start in RPBE (4 atoms): 28 s on 8 vCPUs (AMD EPYC).", "r²SCAN+rVV10 force constants by finite differences in VASP, 4 runs (72 to 76 atoms): 2,091 to 5,534 s each on 32 vCPUs (AMD EPYC, Intel Xeon).", "r²SCAN+rVV10 force constants by finite differences in VASP (4 atoms): 601 s on 8 vCPUs (AMD EPYC)."]}